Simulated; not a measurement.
{"formula": "Li2HgGa2Cl6", "space_group": "P-1", "property": "orbital make-up of the electronic states", "method": {"name": "r²SCAN+rVV10, with Löwdin's projections of the states", "program": "our DFT code", "known_error": "In our tests on 61 crystals, our DFT code and VASP agreed within 0.05 eV on a centre and 1 point on a share nine times in ten, but another choice of orbitals often changes a share by 10 to 60% of itself, and typically moves a centre by 0.1 eV, or by 0.3 for an early metal's d and 0.7 for a metal's p."}, "notes": ["Our DFT code projects the states on free atoms' orbitals, made orthogonal by Löwdin's method, and our own script averages over energy, so counts and shares are approximate.", "A shell's centre is the mean energy of the middle 80% of its filled states, over all its element's atoms, and its marks are the means around their 10% and 90% points. Its count includes its share of the bonds, so a formally empty shell has one too.", "Energies are from the valence-band top, and states are counted down to −17 eV. A shell may have gaps between its marks, so its centre is a mean and needn't be a level. Weight in a distant band can pull a mark far out, and the centre too.", "The shares of the highest filled and the lowest empty state are means over any states that are degenerate with them. Those within 0.3 eV can differ, since a flatter band nearby can outweigh that state.", "These states are calculated without spin–orbit coupling, which would split Hg 5d.", "The remaining notes are on the crystal's structure and ground state.", "The gap of a halide in r²SCAN+rVV10 is typically 25 to 35% too narrow, by our tests."], "caution": "Some of these results are doubtful; see the notes after them.", "structure": {"cell": {"a": 6.266, "b": 6.406, "c": 8.587, "alpha": 68.73, "beta": 73.68, "gamma": 73.73}, "sites": [["Li", "2i", 0.172, 0.2925, 0.1428], ["Hg", "1a", 0, 0, 0], ["Ga", "2i", 0.4693, 0.5866, 0.3557], ["Cl", "2i", 0.1673, 0.5248, 0.3055], ["Cl", "2i", 0.2545, 0.5386, 0.8488], ["Cl", "2i", 0.4425, 0.9657, 0.2606]], "relaxed_in": "r²SCAN+rVV10", "starting_structure": "a calculated one from the Alexandria database"}, "values": {"filled_shells": {"Hg 5d": {"electrons_per_atom": 10.0, "centre_eV": -4.25, "lower_mark_eV": -4.5, "upper_mark_eV": -3.9}, "Ga 4s": {"electrons_per_atom": 1.0, "centre_eV": -6.81, "lower_mark_eV": -15.2, "upper_mark_eV": -1.4}, "Ga 4p": {"electrons_per_atom": 1.5, "centre_eV": null, "lower_mark_eV": null, "upper_mark_eV": -1.3}, "Cl 3p": {"electrons_per_atom": 5.5, "centre_eV": -2.89, "lower_mark_eV": -4.8, "upper_mark_eV": -1.7}}, "shares_within_0.3_eV_of_the_valence_band_top_percent": {"Cl 3p": 27, "Ga 4p": 2, "Ga 4s": 1, "Hg 5d": 1, "the rest": 70}, "shares_within_0.3_eV_of_the_conduction_band_bottom_percent": {"Ga 4s": 43, "Cl 3p": 24, "Ga 4p": 9, "the rest": 25}, "shares_of_the_highest_filled_state_percent": {"Cl 3p": 27, "Ga 4p": 3, "Ga 4s": 1, "the rest": 69}, "shares_of_the_lowest_empty_state_percent": {"Ga 4s": 39, "Cl 3p": 22, "Ga 4p": 12, "the rest": 27}}, "ground_state": {"method": "r²SCAN+rVV10", "program": "our DFT code", "energy_above_hull_meV_per_atom": 109, "magnetic_order": "none"}, "notes_on_the_results": {"notes": ["Part of Ga 4p lies far down, among the s bands, which pull its lower mark down to −15.7 eV, and can pull its centre too, which comes out at −6.08 eV, so neither is given as a value.", "The rest of the states lies in shells that aren't named, such as most elements' outer s, or in no orbital, as between the atoms. At the valence-band top it is so large that the named shells are a poor description. Most metals' empty p shells aren't projected on, so their neighbours' counts and shares take in part of that weight."]}, "run_times": {"this_property": ["Our DFT code, r²SCAN+rVV10 single point with density of states (11 atoms, 100 k-points, 700-point k-mesh for the density of states): 21 s on 16 vCPUs (AMD EPYC)."]}}